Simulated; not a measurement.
{"formula": "Ba2Zn2Bi2O", "space_group": "P6_3/mmc", "property": "lattice thermal conductivity", "of": {"temperature_K": 300}, "method": {"name": "the phonons' Boltzmann equation with three-phonon, four-phonon and isotope scattering but none by electrons, and wave-like tunnelling between branches, on forces from r²SCAN+rVV10", "program": "The DFT code, phono3py 4.13 and FourPhonon 1.3, with our own scripts for the force constants", "known_error": "In our test of r²SCAN near 300 K on 44 crystals that are bonded in three dimensions, it lay typically 13% above single crystals' measured values and 50% above polycrystals', and one in ten was off by a factor of 2. None of those was a metal or a magnet, or held hydrogen."}, "notes": ["The crystal is taken as perfectly ordered, and any mixing of its elements on one kind of site, as in a solid solution, would usually lower the conductivity, and greatly if their masses differ widely.", "The conductivity is a mean over directions, for the perfect lattice as it is at 0 K, whether or not that survives to this temperature.", "The force constants were fitted to the forces in 56 randomly displaced supercells, without the long-range forces of Born charges, which need a gap.", "The strongest bonds set the cubic forces' share, which says little of a loosely held atom.", "The carriers' medians are weighted by the heat that each mode carries, and that of the free path needn't be the product of the other two. These medians follow whichever modes still carry the heat, so more scattering can raise them.", "Branches are counted from the lowest at each wavevector.", "The phonons' mesh has 507 wavevectors, and a listed mode's share of the heat is that of all its equivalent wavevectors together. The modes nearest Γ also stand for the longer waves that the mesh misses, so their shares, and those of the lowest frequencies, depend on the mesh.", "Tunnelling between branches is in the conductivity, and is left out of the shares of the heat and of the medians.", "An element's sites are numbered in the order in which the structure lists them.", "The heat capacity and the diffusivity too are the vibrations' alone.", "The supercells' electrons are smeared by 0.2 eV, which weakens any anomaly that comes from the Fermi surface.", "Wavevectors q are in the reciprocal axes of the conventional cell.", "The vibrations are calculated without spin–orbit coupling, which can shift them with such heavy atoms.", "The remaining notes are on the crystal's structure and ground state.", "Without spin–orbit coupling, the gap in r²SCAN+rVV10 of a compound of Pb, Bi or Po can be far wider than the real one, as it is in PbTe and Bi₂Te₃."], "structure": {"cell": {"a": 4.666, "c": 20.284}, "sites": [["Ba", "2a", 0, 0, 0], ["Ba", "2b", 0, 0, 0.25], ["Zn", "4f", "1/3", "2/3", 0.1515], ["Bi", "4f", "1/3", "2/3", 0.6126], ["O", "2c", "1/3", "2/3", 0.25]], "relaxed_in": "r²SCAN+rVV10", "starting_structure": "a guess, made by putting other elements into another crystal's structure, and relaxing or resizing it with learned potentials"}, "values": {"conductivity_W_per_m_K": 2.6, "conductivity_by_axis_W_per_m_K": {"a": 2.8, "b": 2.8, "c": 2.3}, "isotopically_pure_conductivity_W_per_m_K": 2.7, "conductivity_in_100_nm_grains_W_per_m_K": 1.9, "conductivity_by_axis_within_one_100_nm_grain_W_per_m_K": {"a": 2.0, "b": 2.0, "c": 1.7}, "frequency_below_which_heat_is_carried_in_100_nm_grains_cm-1": {"50%": 51, "90%": 90}, "percent_of_heat_by_the_lowest_three_branches_in_100_nm_grains": 34, "lattice_thermal_diffusivity_mm2_per_s": 1.8, "isochoric_heat_capacity_MJ_per_m3_K": 1.45, "heat_carriers": {"median_free_path_nm": 21, "median_speed_km_per_s": 1.6, "median_lifetime_ps": 13, "percent_of_heat_capacity_that_carries_half_the_heat": 2.4}, "frequency_below_which_heat_is_carried_cm-1": {"50%": 41, "90%": 82}, "percent_of_heat_by_frequency_cm-1": {"0 to 20": 16, "20 to 30": 22, "30 to 40": 10, "40 to 50": 13, "50 to 60": 10, "60 to 70": 11, "70 to 80": 8, "80 to 90": 4, "90 to 100": 2, "over 100": 5}, "percent_of_heat_by_branch": {"1": 17, "2": 10, "3": 19, "4": 5, "5": 8, "6": 4, "7 to 42": 37}, "modes_that_carry_the_most_heat": [{"branch": 3, "at": "q = (1/13, 0, 0)", "equivalent_wavevectors": 6, "frequency_cm-1": 22, "speed_km_per_s": 3.4, "lifetime_ps": 71, "percent_of_heat": 7.5}, {"branch": 1, "at": "q = (1/13, 0, 1/3)", "equivalent_wavevectors": 12, "frequency_cm-1": 16, "speed_km_per_s": 1.8, "lifetime_ps": 94, "percent_of_heat": 4.8}, {"branch": 1, "at": "q = (1/13, 0, 0)", "equivalent_wavevectors": 6, "frequency_cm-1": 11, "speed_km_per_s": 1.7, "lifetime_ps": 140, "percent_of_heat": 3.8}, {"branch": 5, "at": "q = (1/13, 0, 1/3)", "equivalent_wavevectors": 12, "frequency_cm-1": 29, "speed_km_per_s": 3.2, "lifetime_ps": 21, "percent_of_heat": 3.6}, {"branch": 3, "at": "q = (0, 0, 1/3)", "equivalent_wavevectors": 2, "frequency_cm-1": 18, "speed_km_per_s": 3.1, "lifetime_ps": 93, "percent_of_heat": 2.9}, {"branch": 2, "at": "q = (1/13, 0, 1/3)", "equivalent_wavevectors": 12, "frequency_cm-1": 16, "speed_km_per_s": 2.0, "lifetime_ps": 31, "percent_of_heat": 1.9}, {"branch": 3, "at": "q = (1/13, 0, 1/3)", "equivalent_wavevectors": 12, "frequency_cm-1": 24, "speed_km_per_s": 1.8, "lifetime_ps": 44, "percent_of_heat": 1.6}, {"branch": 3, "at": "q = (2/13, 1/13, 1/3)", "equivalent_wavevectors": 24, "frequency_cm-1": 37, "speed_km_per_s": 2.0, "lifetime_ps": 14, "percent_of_heat": 1.3}], "heat_capacity_weighted_anharmonic_linewidth_percent_of_frequency": 1.6, "cubic_forces_at_classical_thermal_displacements_percent_of_harmonic": 22, "four_phonon_percent_of_heat_carrying_phonons_scattering": 8, "tunnelling_percent_of_conductivity": 5}, "ground_state": {"method": "r²SCAN+rVV10", "program": "dft", "energy_above_hull_meV_per_atom": 0, "magnetic_order": "none"}, "notes_on_the_results": {"notes": ["In r²SCAN+rVV10 the crystal has no gap, or one of under 0.1 eV. Heat that electrons carry, which is most of a good metal's, is left out, and so is their scattering of phonons. In our test, InAs, InSb and black phosphorus, whose calculated gaps are under 0.1 eV, came within 13% of their measured conductivities. Cu, TiC and θ-TaN came within 15% of the lattice's part in published calculations that have that scattering, but W was 4 times as high. Al was about 2 to 3.5 times as high as published even without it. TiN, HfN, TaC and NbC, which were checked for their high values, were 4 to 9 times as high as published lattice parts.", "The conductivity would be 12% higher without four-phonon scattering, and unchanged in the relaxation-time approximation.", "Our own correction for the longest sound waves, which phono3py's mesh samples poorly, gives 10% of the conductivity.", "The grains' walls are taken to scatter every phonon. The conductivity in grains includes 0.14 W/(m K) of tunnelling, which was calculated again with the walls' scattering added to the modes' widths. The values by axis within one grain include tunnelling.", "Tunnelling isn't calculated again for the mean values without four-phonon scattering and with one isotope of each element, but is held at 0.14 W/(m K).", "By the fitted force constants, the lowest optical mode at Γ is 32 cm⁻¹, moving the atoms mostly perpendicular to c, with 47% of its kinetic energy on Bi, 29% on Ba (29% on Ba2) and 22% on Zn; and the lowest mode of the waves that double the cell, at A, is 18 cm⁻¹, moving the atoms mostly perpendicular to c, with 50% of its kinetic energy on Bi, 32% on Ba (17% on Ba2 and 15% on Ba1) and 16% on Zn. Under 40 cm⁻¹ the fit can be off by tens of cm⁻¹, and can hide a weak instability. A mode can be low because its atoms are heavy, so these shares needn't show which atom is held most loosely.", "A separate calculation of its harmonic spectrum, by frozen waves, found no imaginary mode at its own wavevectors."]}, "run_times": {"this_property": ["Drawing of randomly displaced supercells: 1 s on 4 vCPUs (Intel Xeon).", "r²SCAN+rVV10 single point, 60 runs: from 23 s (42 atoms, 18 k-points) to 2.8 min (70 atoms, 24 k-points) on 16 vCPUs, summing to 75 min.", "phono3py and FourPhonon, phonon Boltzmann transport with three-phonon scattering and randomly sampled four-phonon processes, after a fit of force constants to given forces (14 atoms, 507 three-phonon q-points): 1.9 min on 16 vCPUs (AMD EPYC).", "Together these used 21 vCPU-hours."]}}